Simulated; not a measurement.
{"formula": "SrBiCuS3", "space_group": "Pnma", "property": "band gap under pressure", "method": {"name": "r²SCAN, from cells of slightly less and more volume with the shape and atoms relaxed, at 0 K", "program": "dft", "known_error": "In our tests of r²SCAN on nine mostly stiff crystals without moments, the gap's dE/d ln V was on average 1.0 eV from the measured one and its dE/dP 7 meV per GPa, though a soft crystal's error per GPa can be many times that."}, "notes": ["The slopes leave out spin–orbit coupling, which can change them.", "The remaining notes are on the crystal's structure and ground state.", "r²SCAN puts Cu's and Ag's filled d levels too high, so such a compound's gap is typically 0.6 to 1.1 eV too narrow, and can close.", "With spin–orbit coupling a gap in r²SCAN is usually too narrow, so it needn't be nearer the real one than the gap without."], "structure": {"cell": {"a": 11.722, "b": 4.022, "c": 11.429}, "sites": [["Sr", "4c", 0.1771, 0.25, 0.0048], ["Bi", "4c", 0.4824, 0.25, 0.8135], ["Cu", "4c", 0.2676, 0.25, 0.2831], ["S", "4c", 0.1261, 0.25, 0.443], ["S", "4c", 0.2869, 0.25, 0.6989], ["S", "4c", 0.4515, 0.25, 0.354]], "relaxed_in": "r²SCAN", "starting_structure": "a guess, made by putting other elements into another crystal's structure, and relaxing or resizing it with learned potentials"}, "values": {"gap_slope_with_pressure_meV_per_GPa": -23.2, "gap_slope_with_log_volume_eV": 1.18, "least_direct_gap_slope_with_log_volume_eV": 1.18, "hydrostatic_bulk_modulus_GPa": 50.8}, "ground_state": {"method": "r²SCAN", "program": "dft", "energy_above_hull_meV_per_atom": 0, "band_gap_eV": 1.29, "band_gap_with_spin_orbit_eV": 0.76, "magnetic_order": "none"}, "notes_on_the_results": {"notes": ["With 2% less and more volume (steps of 0.02 in ln V), and the shape and atoms relaxed, the pressure changes by +1.07 and −0.96 GPa, which is a bulk modulus of 50.8 GPa. Each 1% of volume changes a by 0.45%, b by 0.19% and c by 0.36%.", "The r²SCAN gap changes by −21 meV when squeezed and by +27 meV when stretched, so dE/d ln V is 1.18 eV and dE/dP is −23.2 meV per GPa.", "The gap stays direct, so the least direct gap has nearly the same slope."]}, "run_times": {"this_property": ["r²SCAN relaxation in a fixed cell, 8 runs (24 atoms, 84 k-points): from 31 s (4 steps) to 50 s (7 steps) on 16 vCPUs (AMD EPYC), summing to 5.1 min.", "r²SCAN single point with band energies, 3 runs (24 atoms, 20 k-points): from 10 s (bands at 14 k-points) to 14 s (bands at 24 k-points) on 16 vCPUs (AMD EPYC), summing to 37 s.", "Together these used 92 vCPU-minutes."]}}